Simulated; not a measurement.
{"formula": "Rb2K3NaF6", "space_group": "C2/m", "property": "refractive index and optical absorption", "method": {"name": "r²SCAN by independent particles, moved to HSE06's gap, without excitons, local fields, phonons or spin–orbit coupling", "program": "dft", "known_error": "In our tests on 54 crystals with direct gaps over 1.2 eV, it missed the refractive index measured below the gap by 3% on average, while Abbe numbers were about a quarter too high, and absorption near the edge was often only half the measured."}, "notes": ["The onsets rest on HSE06's gap, which is too narrow in such halides, and leave out excitons, which lower a real edge and so take back part of that error. In our tests on five, that gap lay from 1.5 eV under the measured edge of absorption to 0.3 above it.", "The remaining notes are on the crystal's structure and ground state.", "The gap of a halide in r²SCAN is typically 25 to 35% too narrow, by our tests."], "structure": {"cell": {"a": 6.572, "b": 11.363, "c": 6.473, "beta": 109.8}, "sites": [["Rb", "4g", 0, 0.1673, 0], ["K", "2c", 0, 0, 0.5], ["K", "4h", 0, 0.3346, 0.5], ["Na", "2b", 0, 0.5, 0], ["F", "4i", 0.2836, 0, 0.2377], ["F", "8j", 0.2372, 0.3474, 0.2516]], "relaxed_in": "r²SCAN", "starting_structure": "a calculated one from the Alexandria database"}, "values": {"refractive_index_at_long_wavelengths": 1.4, "electronic_permittivity": 1.97, "refractive_index_at_589_nm": 1.41, "birefringence_at_long_wavelengths": 0.001, "birefringence_at_589_nm": 0.001, "abbe_number": 96, "onset_of_direct_absorption_at_1_per_μm_eV": 7.98, "onset_above_band_gap_eV": 0.06, "onset_of_direct_absorption_at_10_per_μm_eV": 8.74, "direct_absorption_at_589_nm_per_μm": 0, "efficiency_of_an_ideal_solar_cell_0.5_μm_thick_by_direct_absorption_percent": 0.0}, "ground_state": {"method": "r²SCAN", "program": "dft", "energy_above_hull_meV_per_atom": 39, "magnetic_order": "none"}, "notes_on_the_results": {"notes": ["Every transition is moved up by 1.31 eV, which makes the least direct gap 7.96 eV, as in HSE06. The band gap in HSE06 is 7.92 eV, and without phonons nothing is absorbed between the two.", "The transition across r²SCAN's least direct gap, at Γ, is allowed: its Kane energy 2|p|²/m is 4.61 eV, as a mean over polarisations. That is summed over the 4 transitions within about 0.03 eV of the lowest.", "The polarisations' onsets lie close together: their spread, from where one reaches 1 per μm to where all do, is 0.02 eV.", "Up to 15 eV, the mean ε₂, smoothed by 0.1 eV, has a peak of 1.4 at 12.3 eV."]}, "run_times": {"this_property": ["HSE06 single point with band energies (12 atoms, 3×3×3 k-mesh, bands at 8 k-points): 9 s on 16 vCPUs (Intel Xeon).", "r²SCAN single point with independent-particle optics (12 atoms, 80 k-points, 100 bands, k·p interpolation between the k-points): 47 s on 4 vCPUs (Intel Xeon).", "r²SCAN single point with independent-particle optics (12 atoms, 80 k-points, 1 k-point for the optics, 33 empty bands): 16 s on 4 vCPUs (Intel Xeon).", "Together these used 6.6 vCPU-minutes."]}}